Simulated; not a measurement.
{"formula": "MgHgCd2Se4", "space_group": "I-42m", "property": "lattice thermal conductivity", "of": {"temperature_K": 300}, "method": {"name": "the phonons' Boltzmann equation with three-phonon, four-phonon and isotope scattering, and wave-like tunnelling between branches, on forces from r²SCAN+rVV10", "program": "The DFT code, phono3py 4.13 and FourPhonon 1.3, with our own scripts for the force constants", "known_error": "In our test of r²SCAN near 300 K on 44 crystals that are bonded in three dimensions, it lay typically 13% above single crystals' measured values and 50% above polycrystals', and one in ten was off by a factor of 2."}, "notes": ["Mg and Hg are ordered here on sites with like surroundings, over which a real sample may mix them at random. The conductivity is the ordered model's. Scattering by disorder is left out, so the disordered alloy's may be several times lower, above all where it mixes unlike masses.", "The conductivity is a mean over directions, for the perfect lattice as it is at 0 K, whether or not that survives to this temperature.", "The force constants were fitted to the forces in 140 randomly displaced supercells, with Born charges found by perturbation theory with r²SCAN.", "The strongest bonds set the cubic forces' share, which says little of a loosely held atom.", "The carriers' medians are weighted by the heat that each mode carries, and that of the free path needn't be the product of the other two. These medians follow whichever modes still carry the heat, so more scattering can raise them.", "Branches are counted from the lowest at each wavevector.", "The phonons' mesh has 1,210 wavevectors, and a listed mode's share of the heat is that of all its equivalent wavevectors together. The modes nearest Γ also stand for the longer waves that the mesh misses, so their shares, and those of the lowest frequencies, depend on the mesh. The four-phonon rates are sampled at random, so the lifetime and share of a mode that is scattered mostly that way can be far off.", "Tunnelling between branches is in the conductivity, and is left out of the shares of the heat and of the medians.", "The grains' walls are taken to scatter every phonon. The values by axis within one grain have the bulk crystal's tunnelling.", "Wavevectors q are in the reciprocal axes of the conventional cell.", "The values leave out spin–orbit coupling.", "The remaining notes are on the crystal's structure and ground state.", "Without spin–orbit coupling, a narrow gap in r²SCAN+rVV10 of a compound of Sb, Te, Hg or Tl can be too wide as well as too narrow.", "With spin–orbit coupling a gap in r²SCAN+rVV10 is usually too narrow, so it needn't be nearer the real one than the gap without."], "values": {"conductivity_W_per_m_K": 1.4, "conductivity_by_axis_W_per_m_K": {"a": 1.4, "b": 1.4, "c": 1.3}, "isotopically_pure_conductivity_W_per_m_K": 1.4, "conductivity_in_100_nm_grains_W_per_m_K": 0.89, "conductivity_by_axis_within_one_100_nm_grain_W_per_m_K": {"a": 0.95, "b": 0.95, "c": 0.77}, "frequency_below_which_heat_is_carried_in_100_nm_grains_cm-1": {"50%": 37, "90%": 87}, "percent_of_heat_by_the_lowest_three_branches_in_100_nm_grains": 45, "lattice_thermal_diffusivity_mm2_per_s": 0.96, "isochoric_heat_capacity_MJ_per_m3_K": 1.42, "heat_carriers": {"median_free_path_nm": 38, "median_speed_km_per_s": 1.5, "median_lifetime_ps": 26, "percent_of_heat_capacity_that_carries_half_the_heat": 0.53}, "frequency_below_which_heat_is_carried_cm-1": {"50%": 20, "90%": 79}, "percent_of_heat_by_frequency_cm-1": {"0 to 10": 23, "10 to 20": 27, "20 to 30": 14, "30 to 40": 8, "40 to 50": 8, "50 to 60": 5, "60 to 70": 3, "70 to 80": 4, "80 to 90": 5, "90 to 100": 2, "over 100": 4}, "percent_of_heat_by_branch": {"1": 29, "2": 25, "3": 9, "4": 7, "5": 6, "6": 3, "7 to 24": 20}, "modes_that_carry_the_most_heat": [{"branch": 1, "at": "q = (1/11, 0, 0)", "equivalent_wavevectors": 4, "frequency_cm-1": 8, "speed_km_per_s": 1.6, "lifetime_ps": 280, "percent_of_heat": 6.4}, {"branch": 2, "at": "q = (1/11, 0, 0)", "equivalent_wavevectors": 4, "frequency_cm-1": 9, "speed_km_per_s": 1.6, "lifetime_ps": 240, "percent_of_heat": 5.6}, {"branch": 3, "at": "q = (0, 0, 1/5)", "equivalent_wavevectors": 2, "frequency_cm-1": 18, "speed_km_per_s": 3.1, "lifetime_ps": 72, "percent_of_heat": 3.5}, {"branch": 2, "at": "q = (1/11, 0, 1/5)", "equivalent_wavevectors": 8, "frequency_cm-1": 15, "speed_km_per_s": 1.9, "lifetime_ps": 64, "percent_of_heat": 3.5}, {"branch": 1, "at": "q = (1/11, 0, 1/5)", "equivalent_wavevectors": 8, "frequency_cm-1": 9, "speed_km_per_s": 1.2, "lifetime_ps": 160, "percent_of_heat": 3.5}, {"branch": 1, "at": "q = (0, 0, 1/5)", "equivalent_wavevectors": 2, "frequency_cm-1": 10, "speed_km_per_s": 1.7, "lifetime_ps": 220, "percent_of_heat": 3.1}, {"branch": 2, "at": "q = (0, 0, 1/5)", "equivalent_wavevectors": 2, "frequency_cm-1": 10, "speed_km_per_s": 1.7, "lifetime_ps": 220, "percent_of_heat": 3.1}, {"branch": 3, "at": "q = (1/11, 0, 0)", "equivalent_wavevectors": 4, "frequency_cm-1": 17, "speed_km_per_s": 3.2, "lifetime_ps": 31, "percent_of_heat": 2.8}], "heat_capacity_weighted_anharmonic_linewidth_percent_of_frequency": 3.6, "cubic_forces_at_classical_thermal_displacements_percent_of_harmonic": 25, "four_phonon_percent_of_heat_carrying_phonons_scattering": 37, "tunnelling_percent_of_conductivity": 8}, "structure": {"cell": {"a": 6.058, "c": 12.167}, "sites": [["Mg", "2a", 0, 0, 0], ["Hg", "2b", 0, 0, 0.5], ["Cd", "4d", 0, 0.5, 0.25], ["Se", "8i", 0.2424, 0.2424, 0.1233]], "relaxed_in": "r²SCAN+rVV10", "starting_structure": "a calculated one from the Alexandria database"}, "ground_state": {"method": "r²SCAN+rVV10", "program": "dft", "energy_above_hull_meV_per_atom": 18, "magnetic_order": "none"}, "notes_on_the_results": {"notes": ["The conductivity would be 73% higher without four-phonon scattering, and 1% lower in the relaxation-time approximation.", "Our own correction for the longest sound waves, which phono3py's mesh samples poorly, gives 14% of the conductivity.", "Tunnelling isn't calculated again for the mean values without four-phonon scattering, with one isotope of each element and in grains, but is held at 0.10 W/(m K).", "By the fitted force constants, the lowest optical mode at Γ is 31 cm⁻¹, moving the atoms mostly perpendicular to c, with 46% of its kinetic energy on Hg, 32% on Cd and 21% on Se; and the lowest mode of the waves that double the cell, at q = (1/2, 1/2, 0), is 23 cm⁻¹, with 57% of its kinetic energy on Hg, 24% on Se and 19% on Cd. Under 40 cm⁻¹ the fit can be off by tens of cm⁻¹, and can hide a weak instability.", "A separate calculation of its harmonic spectrum, by frozen waves, found no imaginary mode at its own wavevectors."]}, "run_times": {"this_property": ["Drawing of randomly displaced supercells: 1 s on 4 vCPUs (AMD EPYC).", "r²SCAN+rVV10 single point, 128 runs: from 8 s (24 atoms, 12 k-points) to 31 s (40 atoms, 12 k-points) on 16 vCPUs (AMD EPYC), summing to 35 min.", "r²SCAN+rVV10 single point, 16 runs (24 atoms, 9 k-points): 24 to 30 s each on 4 vCPUs (AMD EPYC), summing to 7.2 min.", "r²SCAN DFPT permittivity and Born charges with their ground state (8 atoms, 5×5×5 k-mesh, 8×8×8 k-mesh for the density and further k-points of its own for the field's response): 44 s on 16 vCPUs (AMD EPYC).", "phono3py and FourPhonon, phonon Boltzmann transport with three-phonon scattering and randomly sampled four-phonon processes, after a fit of force constants to given forces (8 atoms, 1,210 three-phonon q-points): 2.1 min on 16 vCPUs (AMD EPYC).", "Together these used 11 vCPU-hours."]}}